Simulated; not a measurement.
{"material": "amorphous Si₀.₉Hf₀.₁O₂ on Si", "family": "amorphous insulators on silicon, germanium and other cubic channels", "design": {"channel": "Si", "host": "Si", "guest": "Hf", "share": 0.1, "nitrogen": 0}, "what": "one cell of amorphous Si₀.₉Hf₀.₁O₂", "formula": "Hf4O76Si34", "method": "Quenched from the melt with the learned potential PET-MAD, which also gave the vibrations, and relaxed with its cell in r²SCAN (our DFT code). The gap with vibrations is from one snapshot, so its difference from the gap at rest is noisy. A gap is at Γ. It passes over one filled level for every 20 anions, and up to as many empty ones that are spread over fewer than ten atoms. The optical permittivity is from r²SCAN in VASP.", "check_against_measurements": {"summary": "This method failed its check, against internal photoemission from one group on 12 channels and photoemission from seven groups on silicon. Between channels, a change in the insulator's conduction edge over the channel's valence edge was 0.68 eV off (root mean square), where 0.5 was allowed and predicting no change gives 0.70. A change of insulator was 0.69 eV off for electrons, against 0.64, and 0.87 for holes, against 0.92. Without silica, both were about twice as far off as predicting no change. Against internal photoemission, the conduction edges of insulators other than silica lay 0.5 eV too low on silicon, on average, and 0.5 eV too high on germanium. Barriers for holes were 0.7 eV too high on average, and Al₂O₃'s and HfO₂'s on silicon 0.9 to 2.3 eV too high. Nine of the alloy channels weren't compared, SiGe among them. The channel's gap, which the barrier for electrons subtracts, is unchecked, as are the density, the permittivity and the bonds.", "properties": {}}, "caveats": ["By our own rule, a cell is partly crystallised if its cations' strongest Bragg peak is over half a perfect crystal's. Glassy ones have 0.15 to 0.4 of it, and some lie between.", "The hybrid's gaps of these glasses can miss those of real films by about 2 eV either way. Silica's is 9.9 eV against a measured 8.9 (Afanas'ev and Stesmans, 2000)."], "quench_ps": 13.8, "partly_crystallised": false, "density_g_cm3": 2.976, "optical_permittivity_zz": 2.368, "gap_ev": {"r2scan": 5.669, "hse06": 6.816, "dielectric_dependent_pbe0": 9.353, "dielectric_dependent_pbe0_with_vibrations": 9.109}, "cations": {"Hf": {"anions_around": 5.75, "median_bond_angstrom": 2.044}, "Si": {"anions_around": 4.0, "median_bond_angstrom": 1.623}}, "largest_force_left_ev_angstrom": 0.038, "structure_from_learned_potential": {"lattice_angstrom": [[11.798, 0.0, 0.0], [0.0, 11.798, 0.0], [0.0, 0.0, 11.798]], "sites_fractional": [["O", 0.7986, 0.6619, 0.4208], ["O", 0.8845, 0.2769, 0.4479], ["O", 0.9852, 0.6221, 0.9597], ["Si", 0.5331, 0.7965, 0.3545], ["Si", 0.1199, 0.1025, 0.8055], ["O", 0.1554, 0.5998, 0.5787], ["O", 0.7992, 0.1779, 0.2714], ["Si", 0.1496, 0.8619, 0.2198], ["Si", 0.9268, 0.9659, 0.5191], ["O", 0.4121, 0.3362, 0.1346], ["Si", 0.0012, 0.5142, 0.8743], ["O", 0.1697, 0.1031, 0.4626], ["O", 0.8586, 0.7726, 0.0729], ["Si", 0.169, 0.1825, 0.5772], ["Si", 0.4652, 0.8309, 0.9273], ["Si", 0.6694, 0.4797, 0.1582], ["Si", 0.6603, 0.7206, 0.8343], ["O", 0.0549, 0.9193, 0.5125], ["Si", 0.123, 0.6397, 0.7044], ["O", 0.5403, 0.2341, 0.6108], ["O", 0.2698, 0.2748, 0.5728], ["O", 0.4238, 0.8464, 0.4172], ["Si", 0.5362, 0.4927, 0.7867], ["Si", 0.2698, 0.0861, 0.1684], ["O", 0.0142, 0.8685, 0.2051], ["O", 0.4082, 0.8663, 0.0477], ["O", 0.1085, 0.4294, 0.8934], ["Hf", 0.4541, 0.5179, 0.3354], ["O", 0.8955, 0.0535, 0.418], ["Si", 0.9349, 0.1646, 0.6745], ["O", 0.5582, 0.0135, 0.07], ["O", 0.2176, 0.2019, 0.2307], ["O", 0.6822, 0.1788, 0.0899], ["O", 0.4412, 0.4718, 0.6867], ["O", 0.1273, 0.9738, 0.8495], ["Si", 0.9768, 0.3651, 0.3948], ["Si", 0.5843, 0.1175, 0.5508], ["O", 0.1833, 0.7277, 0.1904], ["O", 0.7551, 0.278, 0.9052], ["O", 0.8441, 0.858, 0.5125], ["O", 0.959, 0.8326, 0.8845], ["O", 0.679, 0.3584, 0.222], ["O", 0.6935, 0.1413, 0.4694], ["Si", 0.8041, 0.378, 0.9778], ["O", 0.0321, 0.303, 0.2854], ["O", 0.4819, 0.4971, 0.9145], ["O", 0.664, 0.83, 0.7482], ["O", 0.1918, 0.898, 0.3459], ["O", 0.19, 0.9747, 0.1468], ["O", 0.3793, 0.7435, 0.8677], ["Si", 0.601, 0.1216, 0.9976], ["Si", 0.1743, 0.9645, 0.4646], ["O", 0.3867, 0.0263, 0.2181], ["O", 0.4912, 0.9357, 0.8405], ["O", 0.5835, 0.7605, 0.9428], ["O", 0.8911, 0.4391, 0.8939], ["O", 0.188, 0.1004, 0.6866], ["O", 0.3116, 0.1384, 0.0481], ["O", 0.1067, 0.2924, 0.0669], ["Hf", 0.6767, 0.2296, 0.7699], ["Si", 0.9069, 0.7858, 0.1995], ["O", 0.7103, 0.4699, 0.0273], ["Hf", 0.4174, 0.3604, 0.5663], ["O", 0.4986, 0.2128, 0.9659], ["O", 0.0374, 0.2245, 0.5994], ["O", 0.1701, 0.776, 0.9309], ["O", 0.8999, 0.4716, 0.3576], ["O", 0.6047, 0.6124, 0.7709], ["O", 0.2813, 0.9374, 0.5459], ["O", 0.1761, 0.2033, 0.8779], ["O", 0.7428, 0.5704, 0.2282], ["O", 0.5247, 0.6604, 0.365], ["Si", 0.2014, 0.5931, 0.2324], ["Si", 0.7565, 0.2562, 0.1705], ["Si", 0.8155, 0.1642, 0.4055], ["Si", 0.5687, 0.9264, 0.7255], ["O", 0.8163, 0.2298, 0.6782], ["O", 0.5091, 0.396, 0.4311], ["Si", 0.4711, 0.9419, 0.1458], ["Si", 0.1772, 0.5196, 0.4698], ["O", 0.3117, 0.4814, 0.4582], ["Si", 0.3858, 0.2515, 0.0309], ["O", 0.4797, 0.8799, 0.6314], ["Si", 0.8468, 0.5874, 0.3156], ["O", 0.8119, 0.8365, 0.2845], ["O", 0.1665, 0.4561, 0.1962], ["O", 0.3375, 0.5709, 0.22], ["Si", 0.4154, 0.9308, 0.5231], ["O", 0.9891, 0.1445, 0.7991], ["O", 0.2267, 0.61, 0.7891], ["Si", 0.0889, 0.843, 0.8428], ["O", 0.8541, 0.3205, 0.0952], ["O", 0.6182, 0.3858, 0.7724], ["O", 0.1561, 0.601, 0.3613], ["O", 0.6446, 0.8332, 0.4252], ["O", 0.5372, 0.5191, 0.1704], ["O", 0.7863, 0.6907, 0.8777], ["O", 0.0837, 0.4162, 0.468], ["Si", 0.8966, 0.7289, 0.9489], ["O", 0.9417, 0.6608, 0.2477], ["O", 0.0136, 0.5662, 0.7474], ["O", 0.651, 0.0942, 0.8753], ["Si", 0.1362, 0.316, 0.1984], ["Si", 0.2637, 0.6795, 0.902], ["Hf", 0.3995, 0.4915, 0.0558], ["O", 0.3046, 0.348, 0.962], ["O", 0.0992, 0.776, 0.7203], ["O", 0.2764, 0.5946, 0.0073], ["Si", 0.7755, 0.7976, 0.412], ["O", 0.9093, 0.0349, 0.6342], ["O", 0.6226, 0.0425, 0.6647], ["O", 0.4793, 0.0511, 0.4915], ["O", 0.5341, 0.8526, 0.2292], ["Si", 0.1668, 0.3193, 0.9471]]}, "structure_after_r2scan": {"lattice_angstrom": [[12.017, 0.116, 0.306], [0.116, 11.061, -0.235], [0.306, -0.235, 12.125]], "sites_fractional": [["O", 0.8228, 0.6642, 0.4128], ["O", 0.8759, 0.3009, 0.4602], ["O", 0.9673, 0.6261, 0.9528], ["Si", 0.5322, 0.7598, 0.3545], ["Si", 0.13, 0.112, 0.8017], ["O", 0.1672, 0.5861, 0.5799], ["O", 0.7792, 0.2045, 0.2954], ["Si", 0.1413, 0.8675, 0.2125], ["Si", 0.9229, 0.9734, 0.5193], ["O", 0.4243, 0.3505, 0.1516], ["Si", 0.013, 0.5045, 0.8847], ["O", 0.1626, 0.1155, 0.4652], ["O", 0.8497, 0.7961, 0.0694], ["Si", 0.1607, 0.2003, 0.579], ["Si", 0.459, 0.8346, 0.9267], ["Si", 0.673, 0.5077, 0.1454], ["Si", 0.6589, 0.7191, 0.8238], ["O", 0.0483, 0.9177, 0.499], ["Si", 0.1331, 0.6222, 0.7063], ["O", 0.4877, 0.2304, 0.5935], ["O", 0.2485, 0.3063, 0.5752], ["O", 0.4277, 0.8053, 0.4346], ["Si", 0.5386, 0.4817, 0.7712], ["Si", 0.2792, 0.0789, 0.1733], ["O", 0.0098, 0.8855, 0.1957], ["O", 0.4091, 0.8535, 0.0535], ["O", 0.1277, 0.4432, 0.9262], ["Hf", 0.4489, 0.4708, 0.3006], ["O", 0.8906, 0.0711, 0.4293], ["Si", 0.9411, 0.1732, 0.6878], ["O", 0.5646, 0.9926, 0.0855], ["O", 0.2293, 0.2032, 0.2387], ["O", 0.6991, 0.1537, 0.1092], ["O", 0.454, 0.4839, 0.6707], ["O", 0.1375, 0.9755, 0.8391], ["Si", 0.9713, 0.3675, 0.3858], ["Si", 0.5681, 0.1201, 0.5544], ["O", 0.1727, 0.7251, 0.183], ["O", 0.7383, 0.2912, 0.9261], ["O", 0.8274, 0.8733, 0.5104], ["O", 0.9573, 0.8498, 0.8857], ["O", 0.6619, 0.3747, 0.201], ["O", 0.687, 0.1564, 0.4934], ["Si", 0.8186, 0.3771, 0.9897], ["O", 0.0305, 0.2792, 0.2884], ["O", 0.4806, 0.4972, 0.8961], ["O", 0.6431, 0.8278, 0.7369], ["O", 0.1842, 0.9086, 0.333], ["O", 0.1952, 0.9736, 0.1378], ["O", 0.3713, 0.759, 0.858], ["Si", 0.6179, 0.1026, 0.0184], ["Si", 0.1688, 0.968, 0.4567], ["O", 0.3856, 0.0129, 0.2272], ["O", 0.4836, 0.9513, 0.8507], ["O", 0.573, 0.7536, 0.9295], ["O", 0.9211, 0.4041, 0.9054], ["O", 0.189, 0.113, 0.6796], ["O", 0.3326, 0.1318, 0.06], ["O", 0.1203, 0.278, 0.0762], ["Hf", 0.6864, 0.2098, 0.7958], ["Si", 0.9021, 0.8022, 0.1898], ["O", 0.7475, 0.5002, 0.0303], ["Hf", 0.4023, 0.3734, 0.552], ["O", 0.5222, 0.2089, 0.9939], ["O", 0.0306, 0.2424, 0.6082], ["O", 0.1584, 0.7707, 0.9257], ["O", 0.9014, 0.4624, 0.318], ["O", 0.6284, 0.5917, 0.7643], ["O", 0.2766, 0.9365, 0.5266], ["O", 0.1936, 0.2076, 0.8782], ["O", 0.736, 0.5917, 0.2324], ["O", 0.5252, 0.6151, 0.3488], ["Si", 0.2022, 0.5959, 0.2376], ["Si", 0.751, 0.2602, 0.1805], ["Si", 0.8037, 0.1838, 0.4225], ["Si", 0.5465, 0.9309, 0.7283], ["O", 0.8208, 0.2361, 0.7044], ["O", 0.4952, 0.3658, 0.4122], ["Si", 0.4725, 0.92, 0.1553], ["Si", 0.1767, 0.5215, 0.4582], ["O", 0.3054, 0.4713, 0.4283], ["Si", 0.4043, 0.2513, 0.0521], ["O", 0.4523, 0.8877, 0.6449], ["Si", 0.8508, 0.5915, 0.2966], ["O", 0.8129, 0.8525, 0.2868], ["O", 0.1585, 0.4545, 0.2103], ["O", 0.3349, 0.5718, 0.2119], ["Si", 0.4104, 0.916, 0.5233], ["O", 0.0008, 0.1573, 0.8037], ["O", 0.2383, 0.6014, 0.7824], ["Si", 0.0856, 0.8434, 0.8405], ["O", 0.8534, 0.315, 0.1045], ["O", 0.5981, 0.3497, 0.7624], ["O", 0.1601, 0.6218, 0.3659], ["O", 0.6415, 0.8062, 0.4159], ["O", 0.5452, 0.5485, 0.1331], ["O", 0.7824, 0.7149, 0.8699], ["O", 0.0726, 0.4282, 0.451], ["Si", 0.886, 0.7454, 0.9448], ["O", 0.9391, 0.6654, 0.221], ["O", 0.0348, 0.5364, 0.756], ["O", 0.6723, 0.068, 0.8981], ["Si", 0.1357, 0.3072, 0.2065], ["Si", 0.2642, 0.6819, 0.8927], ["Hf", 0.4104, 0.5098, 0.0427], ["O", 0.3202, 0.3464, 0.9856], ["O", 0.0957, 0.7651, 0.7225], ["O", 0.2867, 0.6073, 0.9997], ["Si", 0.7749, 0.8018, 0.4077], ["O", 0.9181, 0.0362, 0.6411], ["O", 0.6003, 0.0575, 0.6765], ["O", 0.4942, 0.0246, 0.4851], ["O", 0.5243, 0.8239, 0.2359], ["Si", 0.1845, 0.3202, 0.9646]]}, "run_times": ["r²SCAN and HSE06 on the channel's crystal in our DFT code (8 atoms): 26 s on 16 vCPUs (Intel Xeon).", "melt, quench and vibrations of the glass with PET-MAD, 6 runs (114 atoms): 2,569 to 2,647 s each on 4 vCPUs (AMD EPYC).", "r²SCAN relaxation of the glass in our DFT code, 6 runs (114 atoms): 123 to 323 s each on 16 vCPUs (AMD EPYC, Intel Xeon).", "levels of the glass in our DFT code, once with HSE06 and twice with dielectric-dependent PBE0, 6 runs (114 atoms): 223 to 369 s each on 16 vCPUs (AMD EPYC, Intel Xeon).", "melt and quench of the insulator on the channel with PET-MAD, 10 runs (230 atoms): 730 to 1,967 s each on 16 vCPUs (AMD EPYC, Intel Xeon).", "r²SCAN relaxation of the stack in our DFT code, 10 runs (230 atoms): 109 to 243 s each on 16 vCPUs (AMD EPYC, Intel Xeon)."]}